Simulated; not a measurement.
{"formula": "TiTa", "space_group": "P2_1/m", "property": "orbital make-up of the electronic states", "method": {"name": "r²SCAN, with Löwdin's projections of the states", "program": "our DFT code", "known_error": "In our tests on 61 crystals, our DFT code and VASP agreed within 0.05 eV on a centre and 1 point on a share nine times in ten, but another choice of orbitals often changes a share by 10 to 60% of itself, and typically moves a centre by 0.1 eV, or by 0.3 for an early metal's d and 0.7 for a metal's p."}, "notes": ["Our DFT code projects the states on free atoms' orbitals, made orthogonal by Löwdin's method, and our own script averages over energy, so counts and shares are approximate.", "A shell's centre is the mean energy of the middle 80% of its filled states, over all its element's atoms, and its marks are the means around their 10% and 90% points. Its count includes its share of the bonds, so a formally empty shell has one too.", "Energies are from the Fermi level, and states are counted down to −17 eV. A shell may have gaps between its marks, so its centre is a mean and needn't be a level. Weight in a distant band can pull a mark far out, and the centre too.", "Densities of states are of both spins, and are converged to about 5%, except beside narrow peaks and in dips. Those at the Fermi level are averaged over about 0.1 eV, so beside a steep edge they take in its tail.", "The rest of the states lies in shells that aren't named, such as most elements' outer s, or in no orbital, as between the atoms. Most metals' empty p shells aren't projected on, so their neighbours' counts and shares take in part of that weight.", "These states are calculated without spin–orbit coupling, which would split Ta 5d."], "caution": "The crystal's structure or ground state is in some doubt; see the notes after the results.", "values": {"filled_shells": {"Ti 3d": {"electrons_per_atom": 2.9, "centre_eV": -1.28, "lower_mark_eV": -2.9, "upper_mark_eV": -0.2}, "Ta 5d": {"electrons_per_atom": 4.1, "centre_eV": -1.7, "lower_mark_eV": -3.5, "upper_mark_eV": -0.4}}, "states_at_the_fermi_level_per_eV_per_atom": 1.13, "mean_states_per_eV_per_atom_in_ranges_from_the_fermi_level": {"−1.5 to 0 eV": 1.44, "−0.3 to 0 eV": 1.35, "0 to 0.3 eV": 1.1, "0 to 1.5 eV": 1.03}, "shares_at_the_fermi_level_percent": {"Ti 3d": 49, "Ta 5d": 39, "the rest": 13}, "states_at_the_fermi_level_per_eV_per_atom_of_its_element": {"Ti 3d": 1.1, "Ta 5d": 0.87}}, "structure": {"cell": {"a": 5.722, "b": 4.613, "c": 8.012, "beta": 91.32}, "sites": [["Ti", "2e", 0.0132, 0.25, 0.0861], ["Ti", "2e", 0.5149, 0.25, 0.088], ["Ti", "2e", 0.7542, 0.25, 0.7516], ["Ta", "2e", 0.2538, 0.25, 0.7588], ["Ta", "2e", 0.4196, 0.25, 0.4225], ["Ta", "2e", 0.9197, 0.25, 0.4176]], "relaxed_in": "r²SCAN", "starting_structure": "a calculated one from the Open Quantum Materials Database"}, "ground_state": {"method": "r²SCAN", "program": "our DFT code", "energy_above_hull_meV_per_atom": 58, "magnetic_order": "ferrimagnetic", "kind_of_order_is_decided_in_this_method": false}, "notes_on_the_results": {"notes": ["Within 1.5 eV of the Fermi level the density of states, per eV and atom and averaged over about 0.1 eV, is highest (1.64) at −0.70 eV. It stays above half of that from −1.63 to +1.23 eV, which reaches beyond those 1.5 eV. Within 1.5 eV of the Fermi level it is lowest (0.78) at +1.30 eV.", "The remaining notes are on the crystal's structure and ground state.", "DFT often gives a metal weak moments that the real one lacks, so this one's may not be real."]}, "run_times": {"this_property": ["Our DFT code, r²SCAN single point with density of states (12 atoms, 240 k-points, 1,344-point k-mesh for the density of states, spin-polarised): 2.1 min on 16 vCPUs (AMD EPYC)."]}}